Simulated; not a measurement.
{"formula": "B", "space_group": "R-3m", "property": "barrier to an atom's migration", "of": {"atom": "B", "mechanism": "vacancy", "path": "the easiest"}, "method": {"name": "HSE06 in a supercell, on paths from nudged elastic bands in the learned potential PET-MAD", "program": "The DFT code, with UPET 0.3.1 and ASE 3.30 for the paths", "known_error": "In our tests on 21 barriers of charged defects in insulators, nearly all of them vacancies, HSE06 missed the measured one by 0.16 eV on average and was too low in 17, where r²SCAN missed by 0.13 eV; none of those defects was neutral."}, "notes": ["The barrier is the least energy, above the lowest form of one isolated vacancy, at which the hops that were found join into an endless path. The energy to make the vacancy, its binding to other defects, and zero-point motion are left out.", "The potential's own values come from structures that the learned potential PET-MAD relaxed and DFT didn't. The potential was trained on r²SCAN.", "HSE06 samples the supercell's whole zone with one special k-point.", "For such a defect a potential can be much farther from DFT than for a simple ion in a salt.", "An element's sites are numbered in the order in which the structure lists them.", "Fixed settings of the search for hops, unless a run says otherwise: BFGS relaxes the defect's forms to 0.015 eV/Å or for 150 steps, whichever comes first. A band starts with 5 to 9 images between its ends, and has springs of 1 eV/Å² and the improved tangent. FIRE moves it to 0.3 eV/Å or for 25 steps, and then, with its top image climbing and looser limits for the others, to 0.04 eV/Å or for 80 steps. A band that passes a resting place is split there. A top image that hasn't settled is then moved on its own, by BFGS. A hop is given up if its ends relax to other places, if over 0.12 eV/Å is left on its top image, or if an atom jumps over 2.2 Å between images. In a larger cell BFGS relaxes each form and saddle to 0.01 eV/Å or for 110 steps, with a saddle kept from moving along its band. Any band still running 120 minutes into the search is stopped, and so is any relaxation at 180 minutes.", "Fixed settings of DFT's correction of a hop: it takes up to 10 quasi-Newton steps, which start from the potential's force constants and move no atom over 0.2 Å. They end once the next is predicted to change the energy by under 0.02 eV, or 0.06 after the last that is allowed, and that change is added. A saddle whose first forces reach 0.15 eV/Å (rms) is also tested by a step off it, if any step is left. HSE06 takes its own such steps after the semilocal functional's, from that one's geometry and force constants wherever it has settled the cell.", "The remaining notes are on the crystal's structure and ground state.", "The gap in r²SCAN is typically 20 to 30% too narrow, by our tests."], "caution": "Some of these results are doubtful; see the notes after them.", "structure": {"cell": {"a": 4.899, "c": 12.514}, "sites": [["B", "18h", 0.1185, 0.8815, 0.3914], ["B", "18h", 0.1371, 0.8629, 0.1424]], "relaxed_in": "r²SCAN", "starting_structure": "a measured one from the Crystallography Open Database"}, "values": {"barrier_eV": 1.71, "path_crosses_the_crystal": "in the ab plane", "hops_calculated_in_DFT": [{"between": "B2 and B2", "length_Å": 1.77, "saddle_above_the_lowest_form_eV": 0.59}, {"between": "B2 and B2", "length_Å": 2.01, "direction": "along a", "saddle_above_the_lowest_form_eV": 1.71}], "neighbours_of_the_moving_atom": {"at_the_limiting_saddle": "4 B at 1.76 to 2.04 Å", "nearest_other_atom_there": "B at 2.16 Å", "nearest_B_there_had_they_not_moved": "1.81 to 2.08 Å", "nearest_B_when_it_is_on_its_lattice_site": "7 at 1.77 to 2.01 Å"}, "by_the_learned_potential_alone": {"barrier_without_size_correction_eV": 1.18, "energies_along_the_limiting_hop_without_size_correction_eV": [0.0, 0.53, 1.13, 1.18, 1.18, 0.63, 0.02], "limiting_hop_bows_by_Å": 0.4}}, "ground_state": {"method": "r²SCAN", "program": "dft", "energy_above_hull_meV_per_atom": 0, "magnetic_order": "none"}, "notes_on_the_results": {"notes": ["The supercell has 96 atoms and repeats every 9.8 Å, with the crystal's lattice held. The supercell is neutral, but its vacancy may pass charge to the crystal's bands, and a real one may be charged. The lattice is r²SCAN's, and HSE06's own could give another barrier.", "As the potential relaxes it in this supercell, without DFT, the vacancy is lowest at B2. It is 0.91 eV higher at B1.", "The barrier isn't corrected for the strain between the defect and its periodic copies, which is often worth 0.1 eV. The potential's correction, from a cell of 288 atoms (10.1 Å), wasn't applied, since the potential is too far from HSE06 here.", "For comparison, r²SCAN by the DFT code puts the limiting saddle 1.57 eV above the same form of the vacancy, in the same supercell, where HSE06 has 1.71.", "With the vacancy at rest the supercell has an empty level that doesn't lie clearly above the crystal's valence band, so the vacancy itself may be charged. A band's carriers are described poorly by so few k-points, which can shift the barrier.", "The supercell's net moment is 1.0 μB with the vacancy at rest, and 1.0 at the saddle. Each was started from one pattern of spins, and other states of the spins or orbitals, which weren't searched, could shift the barrier.", "On the vacancy as r²SCAN had relaxed it, HSE06 found forces of 0.07 eV/Å (rms), so small that the gain from relaxing was only estimated. On the saddle as r²SCAN had relaxed it, HSE06 found forces of 0.07 eV/Å (rms), and took 1 step, which moved atoms by up to 0.06 Å.", "HSE06's barrier was sought only for the easiest path. In the semilocal functional, the easiest path takes 1.56 eV, and joining hops into one network in all three directions takes 2.76 eV, by a calculation that rests partly on structures which only the potential relaxed.", "In the supercell the potential has 1.18 eV for the saddle that limits its own easiest path, and on the same structures, with no atom moved, a second potential, PET-OMat, has 1.53 eV.", "The search follows a limited number of forms and hops, and can miss a lower path. Of 6 candidate hops, all were followed to a saddle.", "The remaining notes are on the crystal's structure and ground state.", "Learned potentials relaxed some other structures of this formula and put them higher, and DFT didn't calculate them, so one may still be lower."]}, "run_times": {"this_property": ["HSE06 single point, 5 runs: from 4 s (12 atoms, 4×4×4 k-mesh) to 37 s (95 atoms, 1 k-point, spin-polarised) on 16 vCPUs (AMD EPYC), summing to 2.3 min.", "r²SCAN single point, 16 runs: from 4 s (12 atoms, 4×4×4 k-mesh) to 20 s (95 atoms, 1 k-point, spin-polarised) on 4 vCPUs (AMD EPYC), summing to 4.5 min.", "The learned potential PET-MAD, relaxations and nudged elastic bands for a vacancy's hops (95 atoms, at least 6 paths, minima and saddles relaxed again with 287 atoms): 7.3 min on 16 vCPUs (AMD EPYC).", "The learned potential PET-MAD, finite-difference Hessian to precondition DFT's steps, 3 runs (95 atoms): 75 to 82 s each on 4 vCPUs (AMD EPYC), summing to 3.9 min.", "Together these used 3.1 vCPU-hours."]}}